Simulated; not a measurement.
{"formula": "CaZn5Ga7", "space_group": "Imm2", "property": "electric field gradients and quadrupole couplings", "method": {"name": "r²SCAN", "program": "dft", "known_error": "In our tests on 74 crystals, 83 quadrupole couplings of various elements lay typically 10% from the measured ones, and within 25% four times in five, though small ones can be far off."}, "notes": ["The gradients are for atoms at rest. Vzz is the tensor's principal value of largest size. A coupling is the size of eQVzz/h, for the isotope's tabulated quadrupole moment Q (Stone, IAEA, INDC(NDS)-0833, 2021). A site's number counts its element's sites in the structure's order."], "caution": "Some of these results are doubtful; see the notes after them.", "values": {"sites": {"Ca": {"Vzz_1e21_V_per_m2": -0.37, "asymmetry": 0.36, "isotope": "43Ca", "quadrupole_coupling_size_MHz": 0.362, "highest_NQR_line_MHz": 0.076}, "Zn1": {"Vzz_1e21_V_per_m2": 2.1, "asymmetry": 0.31, "isotope": "67Zn", "quadrupole_coupling_size_MHz": 6.21, "highest_NQR_line_MHz": 1.83}, "Zn2": {"Vzz_1e21_V_per_m2": -0.66, "asymmetry": 0.67, "isotope": "67Zn", "quadrupole_coupling_size_MHz": 1.96, "highest_NQR_line_MHz": 0.547}, "Ga1": {"Vzz_1e21_V_per_m2": 4.72, "asymmetry": 0.72, "Vzz_axis": "along a", "isotope": "69Ga", "quadrupole_coupling_size_MHz": 19.5, "highest_NQR_line_MHz": 10.6}, "Ga2": {"Vzz_1e21_V_per_m2": -3.1, "asymmetry": 0.96, "Vzz_axis": "along c (towards a neighbouring Ga)", "isotope": "69Ga", "quadrupole_coupling_size_MHz": 12.8, "highest_NQR_line_MHz": 7.33}, "Ga3": {"Vzz_1e21_V_per_m2": 2.31, "asymmetry": 0.1, "Vzz_axis": "along c", "isotope": "69Ga", "quadrupole_coupling_size_MHz": 9.54, "highest_NQR_line_MHz": 4.78}, "Ga4": {"Vzz_1e21_V_per_m2": 3.47, "asymmetry": 0.01, "Vzz_axis": "at 77° to its shortest bond (to Zn)", "isotope": "69Ga", "quadrupole_coupling_size_MHz": 14.4, "highest_NQR_line_MHz": 7.18}, "Ga5": {"Vzz_1e21_V_per_m2": 4.69, "asymmetry": 0.39, "Vzz_axis": "along a", "isotope": "69Ga", "quadrupole_coupling_size_MHz": 19.4, "highest_NQR_line_MHz": 9.94}}}, "structure": {"cell": {"a": 5.344, "b": 9.123, "c": 9.122}, "sites": [["Ca", "2a", 0, 0, 0], ["Zn", "2b", 0, 0.5, 0.2793], ["Zn", "8e", 0.2503, 0.2464, 0.7491], ["Ga", "2a", 0, 0, 0.3538], ["Ga", "2a", 0, 0, 0.6478], ["Ga", "2b", 0, 0.5, 0.7172], ["Ga", "4d", 0, 0.2948, 0.4977], ["Ga", "4d", 0, 0.352, 0.9994]], "relaxed_in": "r²SCAN", "starting_structure": "a calculated one from the Alexandria database"}, "ground_state": {"method": "r²SCAN", "program": "dft", "energy_above_hull_meV_per_atom": 110, "magnetic_order": "none"}, "notes_on_the_results": {"notes": ["At Ga2, a coarser mesh of k-points changes the gradient by 6%.", "At Ga3, a coarser mesh of k-points changes the gradient by 6%.", "By Löwdin's projections, Ga1's p orbital along the axis of Vzz holds 0.61 electrons, and the two across it 0.81 each on average; Ga4's p orbital along the axis of Vzz holds 0.70 electrons, and the two across it 0.92 each on average; Ga5's p orbital along the axis of Vzz holds 0.62 electrons, and the two across it 0.85 each on average. These counts move charge from anions to cations, so they compare only between sites with like neighbours, and to about 0.03 electron. In our tests such counts followed large changes of a gradient, but not always those of about 10%.", "At Ca, Zn1 and Zn2, a coarser mesh of k-points may change the gradient by up to a quarter, or by 0.04 × 10²¹ V/m² where it is small.", "Where the asymmetry is near 1, Vzz's sign and axis say little."]}, "run_times": {"this_property": ["r²SCAN single point with electric field gradients, 2 runs (13 atoms): 14 s (384 k-points) and 26 s (864 k-points) on 16 vCPUs (AMD EPYC).", "r²SCAN single point (13 atoms, 384 k-points): 20 s on 16 vCPUs (AMD EPYC).", "Together these used 16 vCPU-minutes."]}}